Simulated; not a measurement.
{"reaction": "SbCl2(OtBu) → SbCl2 + OtBu", "what": "Loss of OtBu from (tert-butoxo)dichloroantimony as a radical, in the gas", "ligands": {"OtBu": "tert-butoxo"}, "about": "Each species is calculated as one uncharged molecule in vacuum, in its lowest form found, whatever its form in a real solid, liquid or vapour. Molecules are chosen to fill series, and some have never been made.", "series": ["Loss of OtBu from MCl2(OtBu) as a radical, in the gas", "Loss of X from SbCl2X as a radical, in the gas", "Loss of OtBu from Sb(OtBu)Z2 as a radical, in the gas"], "method": {"program": "The DFT code, in Gaussian basis sets, with all electrons and scalar relativity (X2C).", "structures": "Shapes, conformers and spins were searched with the learned potential OrbMol-v2. The lowest few of each spin were then relaxed in PBE0-D3(BJ), which also gave the harmonic vibrations. That used x2c-TZVPPall on C and H, and the energies' basis on other atoms.", "energies": "Single points on those structures, each with a search for lower electronic states, in x2c-TZVPPall (quadruple zeta from K on) with added diffuse functions, and with no counterpoise correction. Open shells are unrestricted, and so is a singlet where that lowers it. Each species has the spin that is lowest in ωB97M-V, which is the main method. ωB97M(2) is a double hybrid.", "CCSD(T)": "On restricted Hartree–Fock orbitals, in x2c-TZVPPall, plus MP2's change on going to x2c-QZVPPall with added diffuse functions. Hf to Hg instead have cc-pwCVTZ-PP and cc-pwCVQZ-PP, with core potentials. The valence is correlated, with any shells just under it, and the rest is frozen. It isn't extrapolated to a complete basis.", "thermal_terms": "An ideal gas at 1 bar, of rigid rotors with PBE0-D3(BJ)'s unscaled harmonic vibrations. The entropy of modes under about 100 cm⁻¹ is damped by Grimme's formula. Only one conformer counts, so entropies and free energies of floppy molecules are rough. All the methods share these terms, and the spin–orbit shift.", "charges_and_bond_orders": "Intrinsic charges and spin populations come from the DFT code's own form of intrinsic atomic orbitals, and bond orders are Wiberg–Mayer indices in similar orbitals.", "spin_orbit_coupling": "Its shift is that of self-consistent two-component PBE0, in a triple-zeta basis with spin–orbit core potentials on heavy atoms. A light degenerate radical has its first-order lowering instead, and a free F, Cl or Br atom has its hydride's shift plus that lowering (an atom's from the DFT code's built-in PBE atom)."}, "check_against_measurements": "This reaction counts as unchecked, as the check had too few cases like it. On 36 measured main-group bond enthalpies (nearly all to H, halogens or alkyls, and none of them to Ga or In), ωB97M-V is off by a mean of 10 kJ/mol (3.1%), and passes the marks that were set beforehand.", "check_of_the_search": "Of 139 random reactions that were searched again, with 2.5 times the effort and other random starts, 0 of 263 species and 2 of 32 saddles came out over 4 kJ/mol lower. The largest fall in a barrier was 41 kJ/mol (13%). The reaction enthalpies moved by a mean of 0.1 kJ/mol (0.04%). That leaves out 1 whose repeat hadn't ended.", "products_less_reactants": {"enthalpy_at_298_K_kJ_per_mol": {"ωB97M-V": 300.5, "PBE0-D3(BJ)": 289.0, "r²SCAN-D4": 286.4, "ωB97M(2)": 313.4, "CCSD(T)": 311.1}, "agreement": "The 5 values agree on its sign. They span 27 kJ/mol, or 9% of ωB97M-V's.", "its_parts_kJ_per_mol": {"ωB97M-V electronic energy": 312.0, "spin–orbit shift": -2.6, "PBE0-D3(BJ) zero-point energy": -9.9, "heating to 298 K": 1.0}, "PBE0-D3(BJ)_entropy_at_298_K_J_per_mol_K": 184, "ωB97M-V_Gibbs_energy_at_1_bar_kJ_per_mol": {"298 K": 246, "500 K": 207, "700 K": 168}, "D3(BJ)_dispersion's_part_of_PBE0's_value_kJ_per_mol": 18.5}, "the_broken_bond_in_PBE0-D3(BJ)": {"ligand": "OtBu", "distances_Å": {"Sb–O": 1.913}, "bond_order": 0.84, "relaxed_force_constant_N_per_m": 349, "ligand's_intrinsic_charge_e": -0.42, "ligand's_Bader_charge_e": -0.59, "electronic_energy_to_part_the_unrelaxed_fragments_kJ_per_mol": 308, "their_relaxation_afterwards_kJ_per_mol": {"the rest": -1, "the ligand": -7}}, "ceilings_on_the_rate": {"method": "A rough ceiling, as no path was searched: the equilibrium constant, times the rate at which the two products would rejoin if every collision of hard spheres 5 Å across did so, and at most kT/h. A barrier to rejoining, a change of spin or the need to line up makes the real rate lower, perhaps by powers of ten. It's the forward rate alone, in the high-pressure limit, so a small molecule at a reactor's pressure can be far slower, and a surface far faster. The rates aren't checked against measurements, and an error of 10 kJ/mol changes one 8-fold at 300 °C. The methods share their entropies, whose error can be tenfold too, and isn't in the spread.", "200 °C": {"log10_of_the_rate_per_s": {"ωB97M-V": -13.7, "PBE0-D3(BJ)": -12.4, "r²SCAN-D4": -12.1, "ωB97M(2)": -15.1, "CCSD(T)": -14.8}, "spread_across_methods_in_powers_of_ten": 3.0, "in_ωB97M-V": {"set_by": "the products' parting", "ΔH_kJ_per_mol": 299, "log10_of_the_prefactor_of_exp(−ΔH/RT)_per_s": 19.3}}, "300 °C": {"log10_of_the_rate_per_s": {"ωB97M-V": -7.9, "PBE0-D3(BJ)": -6.8, "r²SCAN-D4": -6.6, "ωB97M(2)": -9.0, "CCSD(T)": -8.8}, "spread_across_methods_in_powers_of_ten": 2.5, "in_ωB97M-V": {"set_by": "the products' parting", "ΔH_kJ_per_mol": 297, "log10_of_the_prefactor_of_exp(−ΔH/RT)_per_s": 19.2}}, "400 °C": {"log10_of_the_rate_per_s": {"ωB97M-V": -3.8, "PBE0-D3(BJ)": -2.9, "r²SCAN-D4": -2.7, "ωB97M(2)": -4.8, "CCSD(T)": -4.6}, "spread_across_methods_in_powers_of_ten": 2.1, "in_ωB97M-V": {"set_by": "the products' parting", "ΔH_kJ_per_mol": 296, "log10_of_the_prefactor_of_exp(−ΔH/RT)_per_s": 19.2}}}, "species": [{"species": "SbCl2(OtBu)", "name": "(tert-butoxo)dichloroantimony", "formula": "C4H9Cl2OSb", "spin": "singlet", "starts_relaxed": {"by the learned potential": 32, "by DFT, until clearly higher": 2}, "in_PBE0-D3(BJ)": {"bonds_to_the_centre": [{"ligand": "Cl", "count": 2, "distances_Å": {"Sb–Cl": 2.359}, "bond_order": 0.82, "relaxed_force_constant_N_per_m": 195, "ligand's_intrinsic_charge_e": -0.4}, {"ligand": "OtBu", "count": 1, "distances_Å": {"Sb–O": 1.913}, "bond_order": 0.84, "relaxed_force_constant_N_per_m": 349, "ligand's_intrinsic_charge_e": -0.42}], "angles_degrees": {"Cl–Sb–Cl": [96], "Cl–Sb–O": [101, 102]}, "centre's_charge_e": {"intrinsic": 1.21, "Bader": 1.73}, "dipole_moment_D": 2.04, "highest_filled_level_eV": -8.17, "orbital_gap_eV": 6.73, "zero_point_energy_kJ_per_mol": 336.3, "entropy_at_298_K_J_per_mol_K": 449, "strongest_harmonic_infrared_bands_[cm⁻¹,km/mol]": [[341, 81], [358, 45], [972, 247], [1203, 141], [1394, 46]], "atoms_Å": "Sb 0.000 0.000 0.000; Cl 1.794 -1.265 0.863; Cl 0.787 0.069 -2.226; C -2.224 -2.165 -2.183; C -1.606 -2.547 -0.849; C -0.324 -3.336 -1.045; C -2.592 -3.334 -0.004; O -1.366 -1.336 -0.103; H -2.498 -3.061 -2.743; H -3.125 -1.570 -2.024; H -1.523 -1.586 -2.785; H 0.125 -3.592 -0.085; H 0.404 -2.772 -1.630; H -0.542 -4.260 -1.583; H -2.152 -3.578 0.964; H -3.498 -2.751 0.164; H -2.865 -4.264 -0.506"}}, {"species": "SbCl2", "name": "antimony dichloride", "formula": "Cl2Sb", "spin": "doublet", "⟨S²⟩_in_ωB97M-V": 0.754, "starts_relaxed": {"by the learned potential": 8, "by DFT, until clearly higher": 3}, "in_PBE0-D3(BJ)": {"bonds_to_the_centre": [{"ligand": "Cl", "count": 2, "distances_Å": {"Sb–Cl": 2.336}, "bond_order": 0.94, "relaxed_force_constant_N_per_m": 220, "ligand's_intrinsic_charge_e": -0.35}], "angles_degrees": {"Cl–Sb–Cl": [98]}, "centre's_charge_e": {"intrinsic": 0.7, "Bader": 1.08}, "centre's_intrinsic_spin_population": 0.9, "dipole_moment_D": 2.43, "highest_filled_level_eV": -6.36, "orbital_gap_eV": 3.0, "zero_point_energy_kJ_per_mol": 5.2, "entropy_at_298_K_J_per_mol_K": 310, "strongest_harmonic_infrared_bands_[cm⁻¹,km/mol]": [[126, 2], [361, 79], [379, 32]], "atoms_Å": "Sb 0.000 0.000 0.000; Cl 1.176 -1.853 0.801; Cl -2.117 -0.566 0.812"}}, {"species": "OtBu", "name": "tert-butoxyl radical", "formula": "C4H9O", "smiles": "CC(C)(C)[O]", "spin": "doublet", "⟨S²⟩_in_ωB97M-V": 0.754}], "run_times": ["search over shapes, conformers and spins, with the learned potential OrbMol-v2, 3 runs (3 to 17 atoms): 16 to 58 s each on 4 vCPUs (AMD EPYC, Intel Xeon).", "PBE0-D3(BJ) relaxations and vibrations, in the DFT code (17 atoms): 299 s on 8 vCPUs (AMD EPYC).", "single points in four functionals, with PBE0's charges and bond orders, in the DFT code (17 atoms): 169 s on 8 vCPUs (AMD EPYC).", "PBE0-D3(BJ) relaxations and vibrations, in the DFT code, 2 runs (3 to 14 atoms): 50 to 115 s each on 4 vCPUs (AMD EPYC).", "single points in four functionals, with PBE0's charges and bond orders, in the DFT code, 2 runs (3 to 14 atoms): 29 to 85 s each on 4 vCPUs (AMD EPYC).", "PBE0 single points without and with spin–orbit coupling, in the DFT code (17 atoms): 19 s on 8 vCPUs (AMD EPYC).", "CCSD(T) in a triple-zeta basis, and MP2 in a quadruple-zeta one, in the DFT code, 2 runs (14 to 17 atoms): 158 to 504 s each on 16 vCPUs (AMD EPYC).", "PBE0 single points without and with spin–orbit coupling, in the DFT code, 2 runs (3 to 14 atoms): 18 to 50 s each on 4 vCPUs (AMD EPYC).", "CCSD(T) in a triple-zeta basis, and MP2 in a quadruple-zeta one, in the DFT code (3 atoms): 17 s on 8 vCPUs (AMD EPYC).", "PBE0-D3(BJ) single points of the two unrelaxed fragments, in the DFT code (14 atoms): 13 s on 4 vCPUs (AMD EPYC)."]}